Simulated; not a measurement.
{"material": "amorphous Ge₁₉S₇₅Se₆", "family": "selector and phase-change alloys", "design": {"base": "S", "second": "Ge", "second_percent": 19, "third": "Se", "third_percent": 6, "fourth": null, "fourth_percent": 0}, "nominal_atomic_percent": {"Ge": 19.0, "S": 75.0, "Se": 6.0}, "method": "One cell of this glass, which learned potentials quenched from the melt and DFT then relaxed. One cell's values scatter about the glass's. The melts were cooled under a load, which was chosen to bring six trial glasses near their measured densities. So fast a quench leaves more disorder than a real glass has, and the composition may really crystallise or unmix. VASP then calculated the cells in r²SCAN+rVV10 at one k-point, without spin. A cell counts as relaxed if no force is over 0.15 eV/Å. A learned potential proposes how the ions follow a strain or a field, and directions in which it slides are pinned. That can leave one cell's modulus a fifth too high. The moduli are Voigt's averages, an upper bound. Neighbours are counted within 0.4 Å of the sum of their covalent radii but not across four-membered rings, and their means are over the atoms. The mean bond length averages each kind of bond's median. The formation energy is from the elements' crystals and molecules, whose runs had their own cutoff and k-meshes, with no correction. The electrons' responses are plain r²SCAN's. The spectrum is of independent electrons on a finer mesh, with the empty bands raised by HSE06's shift. Tauc's line is fitted where α is 100,000 to 400,000 per cm. The index is at 1550 nm, from that spectrum alone. The index leaves out the defects' absorption, below the Tauc gap or under 0.25 eV in r²SCAN. A nearly gapless cell's index can be a fifth from the others'.", "check_against_measurements": {"summary": "Against measurements on chalcogenide films and glasses, this method's mean error, and its root-mean-square error in a change, were: density 3% low and 4% (32 cases, and 1 with no value); Young's modulus 14% low and 20% (32 cases); index 7% high and 11% (18 cases); dielectric constant κ 4% high and 24% (8 cases, and 2 with no value); Tauc gap 22% low and 29% (27 cases). Over amorphous materials of all sorts, they were 1% high and 2% for 50 bond lengths, and 1% high and 13% for 53 coordination numbers. Between like materials the Tauc gap did no better than predicting no change. There were too few cases to judge dielectric constant κ. No formation energy or thermal conductivity was compared.", "properties": {"density": {"bar": "met", "least_change_taken_as_resolved": "10%"}, "Young's modulus": {"bar": "missed, with an error in a change of 20%, against a bar of 13% and 44% for predicting no change", "least_change_taken_as_resolved": "22%"}, "refractive index": {"bar": "missed, with an error in a change of 11%, against a bar of 3.5% and 22% for predicting no change", "least_change_taken_as_resolved": "13%"}, "mean bond length": {"bar": "missed, with an error in a change of 2.7% among films, against a bar of 2% and 22% for predicting no change", "least_change_taken_as_resolved": "4%"}, "mean coordination number": {"bar": "missed, with an error in a change of 13% (15% among films), against a bar of 10% and 69% for predicting no change", "least_change_taken_as_resolved": "17%"}}, "failed": {"Tauc gap, between like materials": "an error in a change of 29%, against a bar of 9% and 24% for predicting no change"}}, "atoms_in_the_cell": {"Ge": 19, "S": 75, "Se": 6}, "density_g_per_cm3": 2.482, "youngs_modulus_gpa": 10.392, "mean_coordination": 2.38, "mean_bond_length_angstrom": 2.19, "formation_energy_ev_per_atom": -0.123, "static_dielectric_constant": 5.505, "refractive_index": 2.068, "tauc_gap_ev": 2.406, "bulk_modulus_gpa": 7.622, "shear_modulus_gpa": 4.082, "electronic_dielectric_constant": 4.377, "hse06_gap_between_levels_at_gamma_ev": 2.666, "failures": [], "structure_from_the_learned_potential": {"cubic_cell_side_angstrom": 14.134, "positions_angstrom": {"Ge": [[1.081, 13.697, 13.578], [2.038, 4.283, 10.467], [12.529, 3.814, 11.095], [0.269, 1.019, 10.537], [5.129, 5.698, 11.005], [14.121, 2.072, 5.846], [3.754, 8.89, 11.828], [11.137, 10.356, 5.751], [10.009, 9.095, 13.011], [12.383, 4.988, 6.111], [2.474, 9.291, 5.957], [12.43, 11.456, 13.449], [7.184, 6.562, 13.729], [5.589, 10.365, 6.683], [10.586, 10.762, 10.365], [7.552, 12.664, 2.37], [0.023, 11.41, 4.865], [8.16, 10.38, 4.113], [13.613, 8.032, 5.164]], "S": [[1.257, 11.016, 6.682], [8.809, 4.885, 3.853], [2.96, 5.458, 8.775], [1.372, 7.357, 6.095], [3.156, 4.714, 3.837], [0.619, 3.876, 2.021], [8.858, 2.514, 12.385], [9.457, 10.678, 7.225], [6.954, 9.073, 5.465], [9.085, 13.864, 1.286], [7.175, 5.325, 11.86], [11.113, 4.959, 12.419], [8.27, 12.584, 4.491], [0.066, 6.795, 0.411], [4.6, 12.021, 11.201], [9.609, 0.583, 12.317], [5.427, 13.215, 1.914], [1.222, 10.692, 0.748], [4.709, 11.776, 5.146], [2.543, 12.163, 0.198], [6.566, 1.703, 8.478], [12.474, 8.97, 6.83], [7.445, 6.069, 2.91], [6.88, 0.441, 6.896], [0.057, 5.282, 10.751], [5.205, 7.875, 10.513], [11.004, 3.259, 5.75], [3.533, 4.615, 12.147], [1.041, 13.263, 11.387], [5.285, 7.584, 0.309], [10.162, 9.404, 4.001], [2.546, 7.771, 2.861], [10.196, 3.538, 13.581], [11.416, 3.195, 9.242], [3.942, 13.402, 6.124], [11.597, 6.207, 7.825], [1.645, 1.691, 4.398], [4.076, 6.465, 3.436], [1.947, 7.258, 14.006], [5.273, 0.749, 5.651], [7.616, 3.366, 4.617], [12.231, 2.068, 4.608], [5.218, 1.086, 2.101], [10.369, 4.879, 8.798], [12.17, 12.301, 5.329], [4.876, 9.439, 13.708], [0.122, 10.124, 13.267], [12.592, 6.263, 4.283], [2.724, 3.847, 2.01], [7.691, 3.341, 7.923], [5.177, 12.65, 9.378], [14.128, 4.695, 0.284], [0.613, 0.36, 3.192], [1.356, 12.631, 3.5], [6.944, 5.006, 1.198], [11.807, 12.241, 11.452], [4.049, 8.962, 7.47], [6.718, 4.157, 6.291], [4.021, 0.926, 13.023], [0.454, 0.316, 7.138], [4.895, 4.793, 8.96], [13.08, 1.919, 12.086], [7.391, 10.455, 2.018], [1.872, 7.687, 11.953], [13.791, 9.573, 3.584], [9.16, 7.473, 0.133], [11.59, 8.796, 9.965], [2.025, 2.173, 9.766], [0.175, 4.057, 6.798], [11.914, 8.397, 11.951], [8.395, 13.564, 13.437], [8.75, 10.077, 11.48], [10.217, 12.029, 8.563], [2.986, 10.759, 10.927], [10.768, 10.489, 0.46]], "Se": [[13.059, 0.242, 8.704], [13.067, 13.448, 0.463], [6.713, 11.243, 8.582], [5.501, 1.967, 0.072], [2.056, 1.723, 13.756], [3.311, 9.631, 3.72]]}}, "structure_relaxed_by_dft": {"cubic_cell_side_angstrom": 14.177, "positions_angstrom": {"Ge": [[1.096, 13.735, 13.651], [1.973, 4.33, 10.513], [12.54, 3.867, 11.283], [0.204, 1.081, 10.67], [5.092, 5.69, 10.915], [13.986, 2.051, 5.99], [3.746, 8.924, 11.759], [11.167, 10.256, 5.782], [10.006, 9.159, 12.966], [12.28, 4.999, 6.244], [2.461, 9.294, 5.939], [12.444, 11.483, 13.486], [7.188, 6.557, 13.546], [5.587, 10.365, 6.614], [10.629, 10.893, 10.371], [7.686, 12.564, 2.464], [14.159, 11.361, 4.809], [8.187, 10.22, 4.179], [13.674, 7.969, 5.156]], "S": [[1.229, 11.019, 6.638], [8.743, 4.922, 3.701], [2.82, 5.507, 8.786], [1.413, 7.325, 6.075], [3.309, 4.698, 3.847], [0.726, 3.889, 2.043], [8.985, 2.715, 13.454], [9.515, 10.582, 7.291], [6.969, 8.951, 5.555], [9.391, 13.614, 1.499], [7.142, 5.236, 11.721], [11.201, 5.027, 12.689], [8.341, 12.411, 4.61], [0.124, 6.778, 0.366], [4.554, 12.06, 11.042], [9.655, 0.838, 12.745], [5.639, 13.305, 1.902], [1.174, 10.769, 0.757], [4.751, 11.755, 5.025], [2.557, 12.166, 0.149], [6.713, 1.883, 8.311], [12.603, 8.948, 6.847], [7.468, 6.137, 2.694], [7.236, 0.552, 6.859], [0.01, 5.343, 10.878], [5.246, 7.885, 10.506], [10.866, 3.292, 5.897], [3.526, 4.646, 12.147], [1.002, 13.333, 11.449], [5.276, 7.553, 0.092], [10.178, 9.206, 4.083], [2.612, 7.704, 2.838], [10.679, 3.633, 14.102], [11.349, 3.29, 9.459], [4.267, 13.529, 5.941], [11.566, 6.295, 7.944], [1.443, 1.678, 4.498], [4.193, 6.43, 3.305], [1.956, 7.419, 14.049], [5.735, 0.677, 5.446], [7.477, 3.487, 4.485], [12.077, 2.067, 4.772], [5.632, 1.156, 1.933], [10.371, 5.031, 9.051], [12.143, 12.213, 5.263], [4.857, 9.452, 13.649], [0.087, 10.141, 13.335], [12.594, 6.193, 4.354], [2.809, 3.699, 2.122], [7.622, 3.649, 7.75], [5.03, 12.702, 9.198], [0.195, 4.687, 0.261], [0.422, 0.368, 3.263], [1.251, 12.7, 3.485], [6.97, 5.02, 1.005], [11.783, 12.379, 11.529], [4.022, 9.049, 7.497], [6.561, 4.32, 6.116], [4.005, 0.859, 13.011], [0.256, 0.292, 7.291], [4.754, 4.817, 8.864], [13.109, 1.966, 12.275], [7.38, 10.361, 2.098], [1.909, 7.683, 11.943], [13.84, 9.492, 3.54], [9.125, 7.506, 14.164], [11.652, 8.945, 9.954], [1.957, 2.201, 9.847], [14.169, 4.02, 6.99], [11.949, 8.515, 11.936], [8.581, 13.659, 13.73], [8.763, 10.194, 11.454], [10.221, 12.072, 8.514], [2.941, 10.786, 10.853], [10.775, 10.479, 0.432]], "Se": [[12.946, 0.349, 8.895], [13.119, 13.459, 0.49], [6.704, 11.459, 8.384], [5.637, 1.876, 13.988], [2.091, 1.719, 13.824], [3.307, 9.593, 3.698]]}}, "run_times": ["melt and quench on a learned NEP in LAMMPS, and an anneal on PET-MAD-S 1.6, 6 runs (100 atoms): 824 to 848 s each on 4 vCPUs (Intel Xeon).", "r²SCAN+rVV10 relaxation in VASP, 6 runs (100 atoms): 386 to 1,359 s each on 16 vCPUs (AMD EPYC, Intel Xeon).", "r²SCAN response to a field in VASP, 4 runs (100 atoms): 1,056 to 2,231 s each on 16 vCPUs (AMD EPYC, Intel Xeon).", "r²SCAN+rVV10 force constants in VASP, 4 runs (100 atoms): 393 to 1,055 s each on 16 vCPUs (AMD EPYC, Intel Xeon).", "r²SCAN+rVV10 elastic constants in VASP, 4 runs (100 atoms): 1,055 to 1,180 s each on 16 vCPUs (AMD EPYC).", "HSE06 levels in VASP, 4 runs (100 atoms): 130 to 198 s each on 16 vCPUs (AMD EPYC, Intel Xeon).", "r²SCAN optical spectrum in VASP, 4 runs (100 atoms): 356 to 1,224 s each on 16 vCPUs (AMD EPYC, Intel Xeon).", "r²SCAN+rVV10 elastic constants in VASP, with no result, 2 runs: 611 to 764 s each on 16 vCPUs (Intel Xeon)."]}